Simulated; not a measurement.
{"formula": "ZnMnF4", "space_group": "Pnc2", "property": "refractive index and optical absorption", "method": {"name": "r²SCAN+U by independent particles, moved to HSE06's gap, without excitons, local fields, phonons or spin–orbit coupling", "program": "dft", "known_error": "We have no test on magnets, and in our tests on 54 other crystals with direct gaps over 1.2 eV, it missed the refractive index measured below the gap by 3% on average."}, "notes": ["In a magnet one shift for all transitions is crude, and those within an ion's own shell, which colour many such crystals, are missing.", "The onsets share the error of HSE06's gap. We have no test on such salts of divalent manganese, and in our tests on ten ionic halides without moments, to which it gave 4 to 6 eV, HSE06 was 1.1 to 2.6 eV narrower than the measured band gap.", "The remaining notes are on the crystal's structure and ground state.", "In our tests on five chlorides and bromides, the gap in r²SCAN with a U was up to 1.5 eV too narrow. We have tested no fluoride, whose gap may be several eV too narrow.", "r²SCAN+U can choose the wrong magnetic order, or give one to a crystal that really has none."], "structure": {"cell": {"a": 5.258, "b": 4.83, "c": 5.726}, "sites": [["Zn", "2a", 0, 0, 0], ["Mn", "2b", 0.5, 0, 0.3369], ["F", "4c", 0.1631, 0.2385, 0.2721], ["F", "4c", 0.3202, 0.7184, 0.5535]], "relaxed_in": "r²SCAN+U (U = 1.7 eV on Mn)", "starting_structure": "a calculated one from the Alexandria database"}, "values": {"refractive_index_at_long_wavelengths": 1.51, "electronic_permittivity": 2.29, "refractive_index_at_589_nm": 1.52, "refractive_index_at_589_nm_by_polarisation": {"along a": 1.53, "along b": 1.52, "along c": 1.52}, "birefringence_at_long_wavelengths": 0.01, "birefringence_at_589_nm": 0.01, "abbe_number": 71, "onset_of_direct_absorption_at_1_per_μm_eV": 5.52, "onset_above_band_gap_eV": 0.97, "onset_of_direct_absorption_at_10_per_μm_eV": 7.16, "direct_absorption_at_589_nm_per_μm": 0, "efficiency_of_an_ideal_solar_cell_0.5_μm_thick_by_direct_absorption_percent": 0.0}, "ground_state": {"method": "r²SCAN+U", "program": "dft", "energy_above_hull_meV_per_atom": 5, "magnetic_order": "antiferromagnetic"}, "notes_on_the_results": {"notes": ["Every transition is moved up by 1.20 eV, which makes the least direct gap 4.61 eV, as in HSE06. The band gap in HSE06 is 4.55 eV, and without phonons nothing is absorbed between the two.", "The transition across r²SCAN+U's least direct gap, at Γ, is weak: its Kane energy 2|p|²/m is 0.05 eV, as a mean over polarisations (0.02 along a, 0.13 along b and 0.00 along c). The first transition at that point whose mean Kane energy is 1 eV or more lies 2.92 eV higher.", "Direct absorption that is under 1 per μm, but can still matter in a thick piece, begins at the least direct gap of 4.61 eV.", "Some polarisation reaches 1 per μm at 5.38 eV, and at 5.92 eV all of them do, a spread of 0.54 eV. By axis, it is first reached at 5.42 eV along a, 5.38 eV along b and 5.92 eV along c.", "Up to 12 eV, the mean ε₂, smoothed by 0.1 eV, has a peak of 0.45 at 7.2 eV."]}, "run_times": {"this_property": ["HSE06 single point with band energies (12 atoms, 36 k-points, bands at 7 k-points, spin-polarised): 28 s on 16 vCPUs (AMD EPYC).", "r²SCAN+U single point with independent-particle optics (12 atoms, 256 k-points, 99 bands, k·p interpolation between the k-points, spin-polarised): 61 s on 16 vCPUs (AMD EPYC).", "r²SCAN+U single point with independent-particle optics (12 atoms, 256 k-points, 1 k-point for the optics, 29 empty bands, spin-polarised): 52 s on 16 vCPUs (AMD EPYC).", "Together these used 38 vCPU-minutes."]}}